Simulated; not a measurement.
{"formula": "CrIrO4", "space_group": "I4_1md", "property": "plasma frequency and Fermi velocity", "method": {"name": "r²SCAN+U (U = 1 eV on Cr)", "program": "The DFT code and BoltzTraP2 26.3.1", "known_error": "In our tests on 28 metals, its plasma frequencies missed the measured ones by 13% in the median and were mostly too high, most of all in the magnets Fe and FeSn, at 1.7 and 2.6 times the measured."}, "notes": ["BoltzTraP2 interpolated the bands from 614 irreducible k-points. The sums over the Fermi surface are at 300 K, without spin–orbit coupling, averaged over magnetic domains. The plasma frequency is Drude's, unscreened. All electrons are taken to have one mean free path λ, which isn't calculated. Correlations that make electrons heavier are left out.", "These figures depend on the U, and this method can leave a real Mott insulator metallic.", "These are the figures of the magnetic order that is given, and can change much with that order.", "The remaining notes are on the crystal's structure and ground state.", "A non-collinear magnetic order, of which none was calculated, may be lower.", "The magnetic orders were compared without spin–orbit coupling, which is strong on Ir, and can change which is lowest.", "r²SCAN+U can choose the wrong magnetic order, or give one to a crystal that really has none."], "caution": "The crystal's structure or ground state is in some doubt; see the notes after the results.", "structure": {"cell": {"a": 6.331, "c": 6.099}, "sites": [["Cr", "4a", 0, 0, 0], ["Ir", "4a", 0, 0, 0.4921], ["O", "8b", 0, 0.1956, 0.2426], ["O", "8b", 0, 0.1952, 0.7468]], "relaxed_in": "r²SCAN+U (U = 1 eV on Cr)", "starting_structure": "a calculated one from the Alexandria database"}, "values": {"plasma_frequency_eV": 1.26, "rms_fermi_velocity_1e5_m_per_s": 1.42, "resistivity_times_mean_free_path_1e-16_ohm_m2": 48.1, "lowest_plasma_frequency_eV": 1.06, "highest_plasma_frequency_eV": 1.35, "resistivity_times_mean_free_path_along_best_axis_1e-16_ohm_m2": 43.5, "resistivity_times_mean_free_path_along_worst_axis_1e-16_ohm_m2": 61.0}, "ground_state": {"method": "r²SCAN+U", "program": "dft", "energy_above_hull_meV_per_atom": 0, "magnetic_order": "antiferromagnetic"}, "notes_on_the_results": {"notes": ["The plasma frequency is 1.35 eV in the ab plane and 1.06 along c, with a root mean square of 1.26. On their own k-mesh, these sums have 0.31 states per eV and atom at the Fermi level.", "The resistivity times λ is 43.5 × 10⁻¹⁶ Ω m² in the ab plane and 61.0 along c, with a harmonic mean of 48.1.", "The remaining notes are on the crystal's structure and ground state.", "The crystal comes out as a metal with its U, which suits insulators: a U favours moments, and an order of charges or orbitals that would open a gap can be missed.", "Spin–orbit coupling takes the ground state's density of states at the Fermi level from 0.33 to 0.41 per eV per atom."]}, "run_times": {"this_property": ["r²SCAN+U single point with band energies, 6 runs (24 atoms, 384 k-points, spin-polarised): from 57 s (bands at 82 k-points) to 2.5 min (bands at 242 k-points) on 16 vCPUs (AMD EPYC), summing to 13 min.", "BoltzTraP2, band interpolation and Boltzmann transport, 3 runs (24 atoms): from 4 s (12 bands, 82 irreducible k-points) to 5 s (14 bands, 614 irreducible k-points) on 4 vCPUs (Intel Xeon), summing to 13 s.", "Together these used 3.5 vCPU-hours."]}}